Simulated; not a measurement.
{"formula": "Ba2CoAuN", "space_group": "P4/mmm", "property": "surface energy and work function", "of": {"face": "(1 1 0)", "termination": "half a plane of Ba, with CoAuN at 2.04 Å beneath it as cut"}, "method": {"name": "r²SCAN on a slab", "program": "dft", "known_error": "In our r²SCAN tests on four faces of Fe and Ni, work functions were 0.25 to 1.0 eV too low, and Fe's mean surface energy matched measurement; other magnets' are untested."}, "notes": ["The slab was started in the crystal's magnetic order, and no other was tried at the face.", "The surface stress is rough: in our test on one face of a metal, it went from 0.8 to 1.9 N/m with the mesh and the thickness.", "The moments are sizes, for each element's outermost atoms, however deep those lie. Each is within a sphere whose radius is about 0.4 of its atom's shortest bond, so a change in that bond at the face changes the value by that alone.", "The cut leaves half of one plane on each side, and a face that ends in a whole plane can have very different values.", "The cut breaks 13.7 Ba–Au (3.39 Å), 13.7 Ba–Co (3.39 Å) and 6.8 Ba–N (2.88 Å) bonds per nm², for the two new faces together.", "The slab is bare and stoichiometric. A learned potential (PET-OMat) chose its cut and starting positions, from which r²SCAN relaxed it. A reconstruction may have been missed, and no other thickness was tried.", "The values leave out spin–orbit coupling.", "The remaining notes are on the crystal's structure and ground state.", "r²SCAN can give a metal moments that are too large, or that the real one lacks, and can choose the wrong order."], "caution": "Some of these results are doubtful; see the notes after them.", "structure": {"cell": {"a": 5.769, "c": 3.579}, "sites": [["Ba", "2e", 0, 0.5, 0.5], ["Co", "1a", 0, 0, 0], ["Au", "1c", 0.5, 0.5, 0], ["N", "1b", 0, 0, 0.5]], "relaxed_in": "r²SCAN", "starting_structure": "a calculated one from the Alexandria database", "slab": {"atoms": 30, "thickness_A": 12.2, "surface_cell": {"a": 7.16, "b": 8.16, "gamma": 90.0}}}, "values": {"surface_energy_J_per_m2": 0.71, "work_function_eV": 2.24, "tensile_surface_stress_averaged_over_directions_N_per_m": 0.8, "outer_atoms_move_out_from_slab_middle_A": {"Ba": -0.22}, "moment_within_spheres_of_topmost_atoms_μB": {"Co": 1.44}, "their_moment_within_spheres_in_the_crystal_μB": {"Co": 1.39}}, "ground_state": {"method": "r²SCAN", "program": "dft", "energy_above_hull_meV_per_atom": 35, "magnetic_order": "antiferromagnetic"}, "notes_on_the_results": {"notes": ["Those differ slightly, which adds to the error of any difference between the runs, and can by itself fail a check."]}, "run_times": {"this_property": ["The learned potential PET-OMat, first guess at the structure, which DFT may not use (10 atoms): 13 s on 4 vCPUs (Intel Xeon).", "The learned potential PET-OMat, screening and relaxations of candidate slabs, 3 runs (at most 96 atoms): from 54 s (1 face) to 5.8 min (12 faces) on 16 vCPUs, summing to 7.7 min.", "r²SCAN relaxation in a fixed cell, 5 runs (spin-polarised, cell with vacuum): from 27 s (20 atoms, 42 k-points, 4 steps) to 5.0 min (40 atoms, 28 k-points, 7 steps) on 16 vCPUs, summing to 9.8 min.", "r²SCAN single point, 8 runs (spin-polarised): from 22 s (10 atoms, 960 k-points) to 2.9 min (20 atoms, 80 k-points, cell with vacuum) on 16 vCPUs, summing to 12 min.", "r²SCAN single point (30 atoms, 56 k-points, spin-polarised, cell with vacuum): 13 min on 16 vCPUs (Intel Xeon).", "Together these used 12 vCPU-hours.", "These runs were for 5 cuts of its faces together."]}}